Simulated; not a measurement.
{"step": "cyclo[C(CH2CH2)CH(O)CHCHCHCH]* → cyclo[C(CH2CH)CH(O)CHCHCHCH]* + H*", "face": "Ru(10-11)", "about": "Part of a network of reactions for the thermal atomic layer deposition of Ru on itself. The slab was cut from the crystal at rev-vdW-DF2's lattice (a = 2.711, c = 4.276 Å), and is 6.5 Å thick, with its lowest 50% of atoms held. In rev-vdW-DF2 its surface energy is 10% above that of the lowest face that was tried, (0001). In rev-vdW-DF2's tests of this slab with Cl, CO and an adatom, a finer k-mesh than the energies' moved an energy of adsorption by up to 0.02 eV (1.0%), a wider cell (where the site was the same) by 0.008 eV (0.4%), and more held layers by 0.09 eV (4.8%), where the percentages are of those energies' mean size.", "method": "Plane-wave PAW DFT in our DFT code. rev-vdW-DF2 made the structures and vibrations, from starts that learned potentials proposed, and r²SCAN+rVV10, optB88-vdW and RPBE are single points on those structures. optB88-vdW is close kin to rev-vdW-DF2, so their agreement shows little, and RPBE has no dispersion, so it binds large fragments too weakly. A star marks what is adsorbed. Each fragment is alone in its cell on a clean face, where a film that grows is crowded and rough. Energies are electronic, with no zero-point energy unless they say so. The slab is Ru56, with its lowest 28 atoms held, in a cell of 0.93 nm² by 22.5 Å, with a dipole correction. Its k-mesh is 2×2 shifted for structures and 3×3 for energies, which are extrapolated from a Gaussian smearing of 0.2 eV. Each energy had a search for lower electronic states. rev-vdW-DF2's also tested for a magnet, and the other methods have spin only where it found one. Wavenumbers are with the slab held still, so by the reduced mass the stretch of a bond to one of its atoms is too low, by up to about half where that atom is much the lighter. Reactants and products are each at their lowest found, and apart, from runs that aren't among those timed here. Atoms count as bonded within 1.22 times the sum of their covalent radii plus 0.1 Å, and hollows of different stacking aren't told apart.", "search": "The learned potential PET-MAD began 18 scans and 40 guesses with the bonds half made, and refined the lowest, which it also tried at 24 other places. Another learned potential climbed from 32 copies of the lowest tops. DFT tried 3 of the lowest paths, and a lower one may exist. Moves between sites and conformers are taken to be faster than the step. One calculator jumped between all these structures, which is the likely cause of any warning on its trajectory's energy.", "known_errors": ["Against 15 barriers of small molecules on Ru, Rh, Ir and NiAl, derived from measurements (three are those of functionals that match molecular beams, one of them RPBE), the mean absolute error was 0.41 eV (46% of the mean size) in rev-vdW-DF2, 0.50 (55%) in r²SCAN+rVV10, 0.35 (39%) in optB88-vdW and 0.16 (18%) in RPBE. On average rev-vdW-DF2 put the 7 from the gas 0.56 eV (77%) too low, the 5 splittings on the surface 0.29 eV (31%) too low and the 3 recombinations 0.28 eV (22%) too high. In rev-vdW-DF2, 29 differences between them of over 0.2 eV (0.87 on average) were 58% off, and 86% had the right sign. So rev-vdW-DF2 missed our pass mark (0.2 eV and 25%, with differences under 50% off and 85% right in sign). RPBE met it. Trends between faces are barely tested. No measured case had a halogen, a precursor or a large ligand, or was on Mo or a silicide.", "A random 162 steps were searched again on PET-MAD alone, about three times as hard and from another seed. In rev-vdW-DF2 its top was over 0.1 eV lower (about 14% of a typical barrier) in 24, and that much higher in 11. Only 10 of the lower ones were converged saddles that lead to the products, and those were at most 0.5 eV lower.", "As a test of the program alone, VASP made r²SCAN+rVV10 single points on the same structures for 1099 steps of smaller fragments without spin. Its barriers differed from our DFT code's by a mean 0.004 eV (0.6% of their mean size), and by at most 0.03."], "outcome": "The top is a saddle that was converged on DFT's forces, with a negative curvature along its mode. DFT relaxations from its two sides gave the structures before and after it. Those could stop at 0.05 eV/Å, so either may be a shelf and no true minimum.", "top_above_the_reactants_eV": {"rev-vdW-DF2": 0.29, "r²SCAN+rVV10": 0.3, "optB88-vdW": 0.33, "RPBE": 0.34, "range": "0.05 eV, 16% of their mean size (0.04 eV without RPBE)"}, "reaction_energy_eV": {"rev-vdW-DF2": -0.36, "r²SCAN+rVV10": -0.4, "optB88-vdW": -0.31, "RPBE": -0.28, "range": "0.12 eV, 36% of their mean size (0.09 eV without RPBE)", "signs": "agree"}, "rates": {"about": "By transition-state theory, at kT/h over the highest in free energy of the top and the two sides, with no tunnelling, diffusion or count of equivalent paths. Where two fragments meet, a constant is per site, and is to be multiplied by both coverages. The adsorbate's atoms vibrate harmonically on a rigid slab, with imaginary modes and those under 50 cm⁻¹ raised to that, which understates the entropy of what is loosely bound.", "°C": [200, 300, 400], "forward": {"rev-vdW-DF2_zero_point_change_to_the_top_eV": -0.12, "rev-vdW-DF2_prefactor_over_the_top_at_300_°C_per_s": "1.1e+13", "log10_rate_constant_per_s": {"rev-vdW-DF2": [11.2, 11.6, 11.8], "r²SCAN+rVV10": [11.0, 11.4, 11.7], "optB88-vdW": [10.7, 11.2, 11.5], "RPBE": [10.6, 11.1, 11.5], "range": [0.6, 0.5, 0.3], "range_without_RPBE": [0.5, 0.4, 0.3]}}, "backward": {"rev-vdW-DF2_zero_point_change_to_the_top_eV": 0.01, "rev-vdW-DF2_prefactor_over_the_top_at_300_°C_per_s": "1.4e+13", "log10_rate_constant_per_s": {"rev-vdW-DF2": [6.1, 7.4, 8.3], "r²SCAN+rVV10": [5.5, 6.9, 7.9], "optB88-vdW": [6.3, 7.5, 8.4], "RPBE": [6.5, 7.7, 8.5], "range": [1.0, 0.8, 0.6], "range_without_RPBE": [0.8, 0.6, 0.5]}}}, "in_rev-vdW-DF2": {"apart": {"cyclo[C(CH2CH2)CH(O)CHCHCHCH]*": "C to 2 Ru (×2); H to 1 Ru; C to 1 Ru (×4); O to 2 Ru", "cyclo[C(CH2CH)CH(O)CHCHCHCH]*": "C to 2 Ru; C to 1 Ru (×5); O to 2 Ru", "H*": "H to 3 Ru"}, "along_the_path": {"before": {"eV_against_the_top_on_the_structures_mesh": -0.29, "parting_C1–H2_Å": 1.17, "bonded": "C to 2 Ru; H to 1 Ru; C to 1 Ru (×5); O to 2 Ru"}, "top": {"eV_against_the_top_on_the_structures_mesh": 0.0, "parting_C1–H2_Å": 1.65, "bonded": "C to 2 Ru; H to 1 Ru; C to 1 Ru (×5); O to 2 Ru"}, "after": {"eV_against_the_top_on_the_structures_mesh": -0.45, "parting_C1–H2_Å": 2.66, "bonded": "C to 2 Ru; H to 3 Ru; C to 1 Ru (×5); O to 2 Ru"}}, "at_the_top": {"bonds_to_the_slab_Å": {"C1–Ru(s)": [2.1, 2.15], "H2–Ru(s)": [1.66], "C7–Ru(s)": [2.15], "C8–Ru(s)": [2.38], "C10–Ru(s)": [2.13], "C12–Ru(s)": [2.53], "C14–Ru(s)": [2.15], "O18–Ru(s)": [2.1, 2.1]}, "own_bonds_Å": {"C1–C4": 1.53, "C4–C7": 1.53, "C7–C8": 1.46, "C8–C10": 1.46, "C10–C12": 1.43, "C12–C14": 1.45, "C7–C16": 1.52, "C14–C16": 1.52, "C16–O18": 1.46}, "bader_charge_e": -1.27, "bader_charges_e": {"C1": -0.3, "C4": 0.04, "C7": -0.11, "C8": -0.15, "C10": -0.12, "C12": -0.12, "C14": -0.13, "C16": 0.46, "O18": -0.96}, "work_function_eV": {"clean": 5.2, "with_it": 4.09}, "d_band_centre_of_the_bonded_atoms_when_clean_eV": -1.38, "largest_move_of_a_slab_atom_Å": 0.11, "wavenumbers_cm-1": "813i 85 114 160 268 278 295 316 342 367 392 424 445 473 495 511 559 576 625 730 756 783 820 832 869 891 911 919 940 977 983 1064 1082 1108 1134 1156 1224 1234 1250 1285 1301 1332 1366 1387 1397 1813 2805 2838 2842 2908 2920 2964 3015 3068", "structure_Å": "C1 0.00 0.00 1.59; H2 1.56 -0.51 1.40; H3 -0.16 -0.89 2.23; C4 0.14 1.23 2.48; H5 0.71 0.95 3.39; H6 -0.87 1.50 2.83; C7 0.80 2.48 1.88; C8 2.26 2.50 1.88; H9 2.76 1.55 2.17; C10 3.04 3.71 2.10; H11 4.00 3.64 2.60; C12 2.36 4.97 2.01; H13 2.90 5.87 2.34; C14 0.92 5.03 1.90; H15 0.47 5.95 2.29; C16 0.11 3.80 2.25; H17 -0.12 3.80 3.34; O18 -1.19 3.86 1.60; Ru(s) 1.18 -0.22 -0.20; Ru(s) -1.47 -0.19 0.10; Ru(s) 1.17 2.49 -0.24; Ru(s) 3.47 3.88 0.02; Ru(s) 1.13 5.25 -0.23; Ru(s) -1.51 5.26 0.07; Ru(s) -1.52 2.50 0.04"}}, "run_times": ["a search for a fragment's poses with the learned potential PET-MAD (74 atoms): 758 s on 16 vCPUs (Intel Xeon).", "a search for a step's saddles with the learned potential PET-MAD (74 atoms): 459 s on 16 vCPUs (Intel Xeon).", "rev-vdW-DF2 search for a saddle and its ends in our DFT code, with the learned potential PET-MAD choosing the steps (74 atoms): 557 s on 16 vCPUs (AMD EPYC).", "rev-vdW-DF2 relaxation of a slab in our DFT code (56 atoms): 27 s on 16 vCPUs (AMD EPYC).", "rev-vdW-DF2 single point on a slab in our DFT code, with a search for lower electronic states, 3 runs (56 to 74 atoms): 19 to 218 s each on 16 vCPUs (AMD EPYC).", "r²SCAN+rVV10 single point on a slab in our DFT code, with a search for lower electronic states, 2 runs (56 to 74 atoms): 134 to 161 s each on 16 vCPUs (AMD EPYC).", "optB88-vdW single point on a slab in our DFT code, with a search for lower electronic states, 2 runs (56 to 74 atoms): 39 to 45 s each on 16 vCPUs (AMD EPYC).", "RPBE single point on a slab in our DFT code, with a search for lower electronic states, 2 runs (56 to 74 atoms): 34 to 65 s each on 16 vCPUs (AMD EPYC, Intel Xeon).", "searches for saddles and their ends with a learned potential, and not DFT (74 atoms): 17 s on one shared H100.", "rev-vdW-DF2 force constants of an adsorbate by finite differences in our DFT code, 3 runs (74 atoms): 453 to 845 s each on 16 vCPUs (AMD EPYC, Intel Xeon)."]}